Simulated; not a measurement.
{"formula": "VFePt3", "space_group": "C2/c", "property": "orbital make-up of the electronic states", "method": {"name": "r²SCAN, with Löwdin's projections of the states", "program": "our DFT code", "known_error": "In our tests on 61 crystals, our DFT code and VASP agreed within 0.05 eV on a centre and 1 point on a share nine times in ten, but another choice of orbitals often changes a share by 10 to 60% of itself, and typically moves a centre by 0.1 eV, or by 0.3 for an early metal's d and 0.7 for a metal's p."}, "notes": ["Our DFT code projects the states on free atoms' orbitals, made orthogonal by Löwdin's method, and our own script averages over energy, so counts and shares are approximate.", "A shell's centre is the mean energy of the middle 80% of its filled states, over all its element's atoms, and its marks are the means around their 10% and 90% points. Its count includes its share of the bonds, so a formally empty shell has one too.", "Energies are from the Fermi level, and states are counted down to −12 eV, or −17 for V 3d. A shell may have gaps between its marks, so its centre is a mean and needn't be a level. Weight in a distant band can pull a mark far out, and the centre too.", "Densities of states are of both spins, and are converged to about 5%, except beside narrow peaks and in dips. Those at the Fermi level are averaged over about 0.1 eV, so beside a steep edge they take in its tail.", "The rest of the states lies in shells that aren't named, such as most elements' outer s, or in no orbital, as between the atoms. Most metals' empty p shells aren't projected on, so their neighbours' counts and shares take in part of that weight.", "These states are calculated without spin–orbit coupling, which would split Pt 5d.", "The remaining notes are on the crystal's structure and ground state.", "r²SCAN puts the magnetic metals Cr, Fe and Co too low in energy beside many of their compounds, so one that has been made can seem unstable, most of all where that element is among its competing phases.", "r²SCAN can give a metal moments that are too large, or that the real one lacks, and can choose the wrong order."], "structure": {"cell": {"a": 4.673, "b": 13.87, "c": 4.67, "beta": 108.42}, "sites": [["V", "4e", 0, 0.1472, 0.25], ["Fe", "4e", 0, 0.3509, 0.25], ["Pt", "4e", 0, 0.5557, 0.25], ["Pt", "4e", 0, 0.7495, 0.25], ["Pt", "4e", 0, 0.9441, 0.25]], "relaxed_in": "r²SCAN", "starting_structure": "a calculated one from the Alexandria database"}, "values": {"filled_shells": {"V 3d": {"electrons_per_atom": 3.8, "centre_eV": -2.17, "lower_mark_eV": -5.5, "upper_mark_eV": -0.3}, "Fe 3d": {"electrons_per_atom": 6.5, "centre_eV": -3.56, "lower_mark_eV": -5.7, "upper_mark_eV": -1.0}, "Pt 5d": {"electrons_per_atom": 8.9, "centre_eV": -3.89, "lower_mark_eV": -6.2, "upper_mark_eV": -1.4}}, "states_at_the_fermi_level_per_eV_per_atom": 0.73, "mean_states_per_eV_per_atom_in_ranges_from_the_fermi_level": {"−1.5 to 0 eV": 0.85, "−0.3 to 0 eV": 0.79, "0 to 0.3 eV": 0.61, "0 to 1.5 eV": 0.95}, "shares_at_the_fermi_level_percent": {"V 3d": 33, "Pt 5d": 30, "Fe 3d": 22, "the rest": 16}, "states_at_the_fermi_level_per_eV_per_atom_of_its_element": {"V 3d": 1.2, "Fe 3d": 0.81, "Pt 5d": 0.36}}, "ground_state": {"method": "r²SCAN", "program": "our DFT code", "energy_above_hull_meV_per_atom": 38, "magnetic_order": "ferrimagnetic"}, "notes_on_the_results": {"notes": ["Within 1.5 eV of the Fermi level the density of states, per eV and atom and averaged over about 0.1 eV, is highest (1.35) at +1.40 eV. Within 1.5 eV of the Fermi level it is lowest (0.60) at +0.15 eV."]}, "run_times": {"this_property": ["Our DFT code, r²SCAN single point with density of states (10 atoms, 648 k-points, 3,840-point k-mesh for the density of states, spin-polarised): 3.2 min on 16 vCPUs (AMD EPYC)."]}}